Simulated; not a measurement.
{"formula": "Sr2Ru2P2N", "space_group": "C2/m", "property": "plasma frequency and Fermi velocity", "method": {"name": "r²SCAN", "program": "The DFT code and BoltzTraP2 26.3.1", "known_error": "In our tests on 28 metals, its plasma frequencies missed the measured ones by 13% in the median and were mostly too high, most of all in the magnets Fe and FeSn, at 1.7 and 2.6 times the measured."}, "notes": ["BoltzTraP2 interpolated the bands from 1113 irreducible k-points. The sums over the Fermi surface are at 300 K, without spin–orbit coupling. The plasma frequency is Drude's, unscreened. All electrons are taken to have one mean free path λ, which isn't calculated. Correlations that make electrons heavier are left out."], "structure": {"cell": {"a": 11.395, "b": 3.885, "c": 7.064, "beta": 123.72}, "sites": [["Sr", "4i", 0.4381, 0, 0.6868], ["Ru", "4i", 0.1872, 0, 0.0682], ["P", "4i", 0.1912, 0, 0.7411], ["N", "2a", 0, 0, 0]], "relaxed_in": "r²SCAN", "starting_structure": "a calculated one from the Alexandria database"}, "values": {"plasma_frequency_eV": 3.13, "rms_fermi_velocity_1e5_m_per_s": 4.02, "resistivity_times_mean_free_path_1e-16_ohm_m2": 21.6, "lowest_plasma_frequency_eV": 1.84, "highest_plasma_frequency_eV": 3.66, "resistivity_times_mean_free_path_along_best_axis_1e-16_ohm_m2": 15.7, "resistivity_times_mean_free_path_along_worst_axis_1e-16_ohm_m2": 53.7}, "ground_state": {"method": "r²SCAN", "program": "dft", "energy_above_hull_meV_per_atom": 84, "magnetic_order": "none"}, "notes_on_the_results": {"notes": ["The plasma frequency is 3.66 eV at 12° from the normal to the bc plane, 3.56 along b and 1.84 at 12° from c, with a root mean square of 3.13. On their own k-mesh, these sums have 0.43 states per eV and atom at the Fermi level.", "The resistivity times λ is 15.7 × 10⁻¹⁶ Ω m² at 14° from the normal to the bc plane, 17.7 along b and 53.7 at 14° from c, with a harmonic mean of 21.6."]}, "run_times": {"this_property": ["r²SCAN single point with band energies, 5 runs (7 atoms, 320 k-points): from 6 s (bands at 448 k-points) to 10 s (bands at 320 k-points) on 16 vCPUs (AMD EPYC), summing to 37 s.", "BoltzTraP2, band interpolation and Boltzmann transport, 3 runs (7 atoms, 5 bands): from 3 s (164 irreducible k-points) to 6 s (1,113 irreducible k-points) on 4 vCPUs (Intel Xeon), summing to 12 s.", "Together these used 11 vCPU-minutes."]}}